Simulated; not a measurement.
{"formula": "V3CoNi4", "space_group": "I4/mmm", "property": "relaxed structure and formation energy", "method": {"name": "r²SCAN", "program": "dft", "known_error": "On magnetic metals in our tests, it missed measured formation enthalpies by 0.08 eV per atom and volumes by 2% on average. Its competing phases and elements may have used any of our builds. Put on one zero, their energies agreed within 0.13 meV per atom in nine of ten, but about one magnetic run in fifty ended in another state."}, "notes": ["A learned potential took the relaxation's first steps, and DFT finished it. No distortion of lower symmetry was looked for, except any that an order of spins or orbitals brings, so the crystal may be unstable against one.", "The hull is built from a list of measured and predicted phases of these elements, in the same method. Most of those were relaxed by a learned potential and then loosely by DFT, which in a few left the potential's cell as it was.", "In our tests the cohesive energies of 22 transition metals missed by 0.4 eV per atom on average, and a compound carries its elements' errors in proportion.", "The states at the Fermi level are averaged over about 0.1 eV.", "A label such as V1 counts that element's sites, in the structure's order.", "The formation energy is relative to bcc V, ferromagnetic fcc Co (lower in r²SCAN than its usual form) and ferromagnetic fcc Ni.", "Our list of phases has no other structure of this formula, so none was compared.", "r²SCAN puts the magnetic metals Cr, Fe and Co too low in energy beside many of their compounds, so one that has been made can seem unstable, most of all where that element is among its competing phases. In our tests, the formation energies of CoSb, Co₂P, Zr₂Co, HfCo₂, FeGe, FeSi and Cr₃Si lay about 0.1 to 0.2 eV per atom above measured ones, but those of Pt's alloys with Cr or Fe (CrPt₃, FePt, FePt₃ and Fe₃Pt) lay about as far below.", "r²SCAN can give a metal moments that are too large, or that the real one lacks, and can choose the wrong order."], "values": {"formation_energy_eV_per_atom": -0.156, "energy_above_hull_meV_per_atom": 52, "cohesive_energy_eV_per_atom": 4.83, "band_gap_eV": 0.0, "states_at_fermi_level_per_eV_per_atom": 0.63, "unenhanced_sommerfeld_coefficient_mJ_per_K2_per_mol_of_atoms": 1.48, "density_g_per_cm3": 8.21, "volume_Å3_per_atom": 11.29, "magnetic_order": "ferrimagnetic", "kind_of_order_is_decided_in_this_method": true, "net_moment_μB_per_formula_unit": 2.27, "dimensions_of_bonding": 3, "is_polar": false, "nearest_neighbours_Å": {"Ni–Ni": 2.47, "V–Co": 2.47, "V–V": 2.47}, "neighbours": {"V1": "4 Co at 2.47 Å and 8 Ni at 2.50 Å [cuboctahedron]", "V2": "4 V at 2.47 Å and 8 Ni (4 at 2.55 and 4 at 2.62 Å) [cuboctahedron]", "Co": "4 V at 2.47 Å and 8 Ni at 2.50 Å [cuboctahedron]", "Ni": "4 Ni at 2.47 Å, 6 V (2 at 2.50, 2 at 2.55 and 2 at 2.62 Å) and 2 Co at 2.50 Å [cuboctahedron]"}, "shortest_distances_of_other_pairs_Å": {"Co–Co": 3.5}, "lowest_mixture_of_other_formulas": [{"formula": "VNi2", "space_group": "Immm", "share_of_atoms": 0.75, "formation_energy_eV_per_atom": -0.226, "structure_is_from": "the Materials Project"}, {"formula": "VCo", "space_group": "Pm-3m", "share_of_atoms": 0.25, "formation_energy_eV_per_atom": -0.155, "structure_is_from": "the Materials Project"}], "energy_above_that_mixture_meV_per_atom": 52}, "structure": {"cell": {"a": 3.496, "c": 14.782}, "sites": [["V", "2a", 0, 0, 0], ["V", "4e", 0, 0, 0.2529], ["Co", "2b", 0, 0, 0.5], ["Ni", "8g", 0, 0.5, 0.1212]], "relaxed_in": "r²SCAN", "before_relaxation": {"source": "a calculated one from the Alexandria database", "space_group": "I4/mmm", "cell": {"a": 3.524, "c": 14.832}, "sites": [["V", "2a", 0, 0, 0], ["V", "4e", 0, 0, 0.2528], ["Co", "2b", 0, 0, 0.5], ["Ni", "8g", 0, 0.5, 0.122]]}}, "run_times": {"relaxation_and_ground_state": ["The learned potential PET-OMat, first guess at the structure, which DFT may not use (8 atoms): 7 s on 4 vCPUs (AMD EPYC).", "r²SCAN single point (8 atoms, 100 k-points, spin-polarised): 23 s on 4 vCPUs (AMD EPYC).", "r²SCAN relaxation (8 atoms, 512 k-points, spin-polarised, 5 steps): 12 s on 16 vCPUs (AMD EPYC).", "r²SCAN single point, 7 runs: from 8 s (8 atoms, 512 k-points, light settings) to 37 s (16 atoms, 256 k-points, spin-polarised, light settings) on 4 vCPUs (AMD EPYC), summing to 2.5 min.", "r²SCAN single point, 5 runs (spin-polarised, light settings): from 14 s (16 atoms, 256 k-points) to 89 s (32 atoms, 144 k-points) on 16 vCPUs (AMD EPYC), summing to 3.2 min.", "r²SCAN single point with band energies (8 atoms, 1,125 k-points, bands at 223 k-points, spin-polarised): 21 s on 16 vCPUs (AMD EPYC).", "Together these used 72 vCPU-minutes."]}}